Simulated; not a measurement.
{"formula": "ZrNb2Mn9", "space_group": "R-3m", "property": "Bader charges", "method": {"name": "r²SCAN, with Bader's analysis of the density", "program": "our DFT code", "known_error": "In our tests on over 100 crystals, our DFT code's and VASP's mean charges of an element differed by 0.01 e in the median, and by about 0.3 e at most, in perchlorates, where our DFT code's match a calculation with all the electrons."}, "notes": ["Sites are numbered by element in the order of the structure's list, and are given only where an element's atoms differ by 0.05 e or more.", "A Bader charge is not an oxidation state: in a salt it's usually smaller, and in an alloy it also counts how the atoms share the space.", "Our own script averages the atoms' charges, and gives any maximum of the density on a bond between two like atoms of a non-metal or metalloid to those atoms.", "Electrons between the atoms, as in an electride, count as an atom's unless the density has a maximum there.", "The remaining notes are on the crystal's structure and ground state.", "r²SCAN can give a metal moments that are too large, or that the real one lacks, and can choose the wrong order.", "r²SCAN's large moments on Mn made several metals' volumes over 5% too large in our tests."], "caution": "The crystal's structure or ground state is in some doubt; see the notes after the results.", "values": {"mean_charges_e": {"Zr": 1.46, "Nb": 0.66, "Mn": -0.31}, "charges_of_unlike_sites_e": {"Mn1": -0.33, "Mn2": -0.33, "Mn3": -0.3}, "mean_basin_volumes_Å3": {"Zr": 15.5, "Nb": 16.8, "Mn": 14.5}}, "structure": {"cell": {"a": 5.054, "c": 24.321}, "sites": [["Zr", "3a", 0, 0, 0], ["Nb", "6c", 0, 0, 0.1419], ["Mn", "3b", 0, 0, 0.5], ["Mn", "6c", 0, 0, 0.3368], ["Mn", "18h", 0.1619, 0.8381, 0.2472]], "relaxed_in": "r²SCAN", "starting_structure": "a calculated one from the Alexandria database"}, "ground_state": {"method": "r²SCAN", "program": "our DFT code", "energy_above_hull_meV_per_atom": 60, "magnetic_order": "antiferromagnetic"}, "notes_on_the_results": {"notes": ["The remaining notes are on the crystal's structure and ground state.", "In its magnetic order, a distortion strains the crystal by up to 1.1% and shifts atoms by up to 0.09 Å, which is averaged out in the structure that is given."]}, "run_times": {"this_property": ["Our DFT code, r²SCAN single point with Bader charges (24 atoms, 270 k-points, spin-polarised): 1.9 min on 16 vCPUs (AMD EPYC)."]}}